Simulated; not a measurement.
{"formula": "Sr2Rh3O8", "space_group": "C2/m", "property": "relaxed structure and formation energy", "method": {"name": "r²SCAN", "program": "dft", "known_error": "On oxides and halides in our tests, it missed measured formation enthalpies by 0.07 eV per atom and volumes by 1% on average. Its competing phases and elements may have used one too. Put on one zero, their energies agreed within 0.13 meV per atom in nine of ten, but about one magnetic run in fifty ended in another state."}, "notes": ["A learned potential took the relaxation's first steps, and DFT finished it. No distortion of lower symmetry was looked for, except any that an order of spins or orbitals brings, so the crystal may be unstable against one.", "The hull is built from a list of measured and predicted phases of these elements, in the same method. Most of those were relaxed by a learned potential and then loosely by DFT, which in a few left the potential's cell as it was.", "In our tests the cohesive energies of 22 transition metals missed by 0.4 eV per atom on average, and a compound carries its elements' errors in proportion.", "A label such as Rh1 counts that element's sites, in the structure's order.", "The formation energy is relative to fcc Sr (ferromagnetic in r²SCAN, unlike the real metal; the moments lower that metal by about 8 meV per Sr atom), fcc Rh and O₂ molecules.", "Our list of phases has no other structure of this formula, so none was compared.", "Its gap is called direct or indirect in the zone of the magnetic cell, which is twice as large as the crystal's primitive cell and folds its bands.", "The calculation leaves out spin–orbit coupling, which is strong on Rh, and can change or remove the moments, and with them the order and any gap.", "r²SCAN can choose the wrong magnetic order, or give one to a crystal that really has none."], "caution": "Some of these results are doubtful; see the notes after them.", "structure": {"cell": {"a": 11.484, "b": 6.22, "c": 5.296, "beta": 110.14}, "sites": [["Sr", "4i", 0.2772, 0, 0.8293], ["Rh", "2a", 0, 0, 0], ["Rh", "4h", 0, 0.2552, 0.5], ["O", "4i", 0.0943, 0, 0.4068], ["O", "4i", 0.3995, 0, 0.5359], ["O", "8j", 0.0971, 0.2199, 0.8878]], "relaxed_in": "r²SCAN", "before_relaxation": {"source": "a calculated one from the Alexandria database", "space_group": "C2/m", "cell": {"a": 11.525, "b": 6.343, "c": 5.376, "beta": 110.5}, "sites": [["Sr", "4i", 0.2787, 0, 0.8316], ["Rh", "2a", 0, 0, 0], ["Rh", "4h", 0, 0.2553, 0.5], ["O", "4i", 0.0942, 0, 0.4077], ["O", "4i", 0.3993, 0, 0.5367], ["O", "8j", 0.0981, 0.2182, 0.8876]]}}, "values": {"formation_energy_eV_per_atom": -1.652, "energy_above_hull_meV_per_atom": 0, "cohesive_energy_eV_per_atom": 4.93, "band_gap_eV": 0.31, "gap_is_direct": false, "least_direct_gap_eV": 0.38, "density_g_per_cm3": 5.72, "volume_Å3_per_atom": 13.66, "magnetic_order": "antiferromagnetic", "kind_of_order_is_decided_in_this_method": true, "net_moment_μB_per_formula_unit": 0.0, "dimensions_of_bonding": 3, "is_polar": false, "nearest_neighbours_Å": {"Rh–O": 1.96, "Sr–O": 2.42}, "neighbours": {"Sr": "6 O at 2.42 to 2.59 Å [SrO₆ trigonal prism]", "Rh1": "6 O (4 at 1.98 and 2 at 2.05 Å) [RhO₆ octahedron, angles 80 to 100°]", "Rh2": "6 O (2 at 1.96, 2 at 1.98 and 2 at 2.07 Å) [RhO₆ octahedron, angles 78 to 101°]", "O1": "3 Rh (1 at 2.05 and 2 at 2.07 Å) and 1 Sr at 2.49 Å", "O2": "2 Rh at 1.96 Å (102° apart) and 1 Sr at 2.43 Å", "O3": "2 Rh at 1.98 Å (102° apart) and 2 Sr at 2.42 and 2.59 Å"}, "shortest_distances_of_other_pairs_Å": {"Rh–Rh": 3.05, "Sr–Rh": 3.45, "Sr–Sr": 3.76}, "lowest_mixture_of_other_formulas": [{"formula": "SrRhO3", "space_group": "Cmcm", "share_of_atoms": 0.769, "formation_energy_eV_per_atom": -1.853, "structure_is_by_analogy": true}, {"formula": "RhO2", "space_group": "P4_2/mnm", "share_of_atoms": 0.231, "formation_energy_eV_per_atom": -0.956, "structure_is_from": "the Materials Project"}], "energy_above_that_mixture_meV_per_atom": -7}, "notes_on_the_results": {"notes": ["Through its 6 O, Sr shares edges with 2 Sr and 3 Rh, and corners with 7 Rh. Through its 6 O, Rh1 shares edges with 2 Sr and 4 Rh, and corners with 6 Sr. Through its 6 O, Rh2 shares edges with 2 Sr and 4 Rh, and corners with 4 Sr.", "The relaxed crystal is itself among the listed phases, one from Alexandria.", "In its magnetic order, a distortion strains the crystal by up to 0.7% and shifts atoms by up to 0.05 Å, which is averaged out in the structure that is given. Before that averaging, Rh2 has 6 O at 1.93 to 2.08 Å.", "Without a U, the gap in r²SCAN of a compound with moments on an open d shell can be several times too narrow."]}, "run_times": {"relaxation_and_ground_state": ["The learned potential PET-MAD, first guess at the structure, which DFT may not use (13 atoms): 13 s on 4 vCPUs (AMD EPYC).", "r²SCAN single point, 2 runs (13 atoms): 15 s (60 k-points, spin-polarised) and 15 s (160 k-points, light settings) on 4 vCPUs (AMD EPYC).", "r²SCAN single point, 25 runs (spin-polarised): from 9 s (13 atoms, 160 k-points, light settings) to 60 s (26 atoms, 256 k-points) on 16 vCPUs, summing to 9.7 min.", "r²SCAN relaxation, 5 runs (spin-polarised): from 23 s (13 atoms, 216 k-points, 6 steps) to 69 s (26 atoms, 120 k-points, 7 steps) on 16 vCPUs (AMD EPYC), summing to 3.1 min.", "r²SCAN single point with band energies, 2 runs (26 atoms, 256 k-points, spin-polarised): 66 s (bands at 54 k-points) and 88 s (bands at 204 k-points) on 16 vCPUs (AMD EPYC).", "Together these used 4.2 vCPU-hours."]}}